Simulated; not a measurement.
{"formula": "CaMgIn4S8", "space_group": "R3m", "property": "Seebeck coefficient against doping and temperature", "of": {"carriers": "electrons"}, "method": {"name": "Boltzmann equation at a constant relaxation time, on HSE06's bands with spin–orbit coupling, as our own script fitted them to its levels and r²SCAN's", "program": "The DFT code and BoltzTraP2 26.3.1", "known_error": "In our only tests with gaps over 1 eV in r²SCAN, on three oxides and TiCoSb, whose gaps reach 2.2 eV, it fell short of all 14 measured coefficients, typically by a third."}, "notes": ["BoltzTraP2 interpolated the bands from 118 k-points that symmetry leaves distinct, and misses further points near the edges by about 4 meV.", "Each mass is that of one parabolic band with as many electrons and the same conductivity or Seebeck coefficient.", "The values without an axis are for grains of all orientations side by side.", "While one sign of carrier conducts, the coefficient depends on how the relaxation time changes with energy, and not on its length. The second set of values has scattering in proportion to the density of states, which in doped crystals missed measurements by more, nearly always falling short, and sometimes had the wrong sign.", "The highest power factor is sought among the dopings of 10¹⁷ to 10²¹ per cm³ that give the coefficient the carriers' own sign, and leave the Fermi level within 0.5 eV of the gap.", "Doping only moves the Fermi level in the static crystal's bands, which is crude at 10²¹ per cm³. Phonon drag and polarons are left out, and whether the crystal can be so doped or so heated isn't calculated."], "caution": "Some of these results are doubtful; see the notes after them.", "structure": {"cell": {"a": 7.781, "c": 18.93}, "sites": [["Ca", "3a", 0, 0, 0], ["Mg", "3a", 0, 0, 0.3747], ["In", "3a", 0, 0, 0.7592], ["In", "9b", 0.1617, 0.8383, 0.2141], ["S", "3a", 0, 0, 0.1391], ["S", "3a", 0, 0, 0.623], ["S", "9b", 0.1537, 0.8463, 0.4651], ["S", "9b", 0.1844, 0.8156, 0.9586]], "relaxed_in": "r²SCAN", "starting_structure": "a calculated one from the Alexandria database"}, "values": {"net_doping_per_cm3": [1e+18, 1e+19, 1e+20, 1e+21], "seebeck_coefficient_microvolt_per_K": {"300 K": [-252, -93, -24, null], "600 K": [-342, -161, -49, null], "900 K": [-398, -209, -72, null]}, "seebeck_coefficient_with_scattering_by_density_of_states_microvolt_per_K": {"300 K": [-204, -60, -8, null], "600 K": [-289, -113, -17, null], "900 K": [-340, -154, -29, null]}, "seebeck_coefficient_by_axis_microvolt_per_K": {"a": {"300 K": [-252, -93, -24, null], "600 K": [-342, -160, -48, null], "900 K": [-397, -209, -72, null]}, "c": {"300 K": [-252, -93, -25, null], "600 K": [-342, -161, -49, null], "900 K": [-398, -209, -73, null]}}, "conductivity_over_relaxation_time_1e18_per_ohm_m_s": {"300 K": [0.18, 1.7, 13, null], "600 K": [0.17, 1.6, 13, null], "900 K": [0.16, 1.5, 12, null]}, "conductivity_over_relaxation_time_by_axis_1e18_per_ohm_m_s": {"a": {"300 K": [0.17, 1.6, 12, null], "600 K": [0.16, 1.6, 12, null], "900 K": [0.15, 1.5, 12, null]}, "c": {"300 K": [0.19, 1.8, 14, null], "600 K": [0.18, 1.7, 14, null], "900 K": [0.17, 1.7, 13, null]}}, "undoped_seebeck_coefficient_microvolt_per_K": {"900 K": -765}, "undoped_seebeck_coefficient_with_scattering_by_density_of_states_microvolt_per_K": {"900 K": -792}, "undoped_seebeck_coefficient_by_axis_microvolt_per_K": {"a": {"900 K": -760}, "c": {"900 K": -775}}, "undoped_conductivity_over_relaxation_time_1e18_per_ohm_m_s": {"900 K": 0.00085}, "undoped_conductivity_over_relaxation_time_by_axis_1e18_per_ohm_m_s": {"a": {"900 K": 0.00082}, "c": {"900 K": 0.00091}}, "undoped_carriers_of_each_sign_per_cm3": {"900 K": 5100000000000000.0}, "fermi_level_above_the_conduction_band_bottom_eV": {"300 K": [0.0, 0.1, 0.43, null], "600 K": [-0.07, 0.08, 0.42, null], "900 K": [-0.16, 0.04, 0.41, null]}, "conductivity_mass_in_electron_masses": {"300 K": [0.16, 0.17, 0.22, null], "600 K": [0.17, 0.17, 0.22, null], "900 K": [0.18, 0.18, 0.23, null]}, "seebeck_mass_in_electron_masses": {"300 K": [0.15, 0.15, 0.18, null], "600 K": [0.15, 0.16, 0.18, null], "900 K": [0.16, 0.16, 0.18, null]}, "highest_power_factor_over_relaxation_time_1e10_W_per_m_K2_s": {"300 K": 1.6, "600 K": 4.3, "900 K": 7.6}, "doping_at_that_power_factor_per_cm3": {"300 K": 5e+18, "600 K": 1e+19, "900 K": 3e+19}, "seebeck_coefficient_at_that_power_factor_microvolt_per_K": {"300 K": -133, "600 K": -135, "900 K": -136}, "gap_of_these_bands_eV": 1.52}, "ground_state": {"method": "r²SCAN", "program": "dft", "energy_above_hull_meV_per_atom": 55, "magnetic_order": "none"}, "notes_on_the_results": {"notes": ["The bands are r²SCAN's, corrected by a fit to HSE06's own levels at 34 k-points. Near the edges the fit misses a point that is left out of it by about 3 meV, on average.", "The bands have a gap of 1.52 eV, against a gap of 1.09 eV in r²SCAN with spin–orbit coupling.", "Within 0.3 eV of their bottom, the conduction bands have minima at Γ (one valley).", "The undoped values hang on the gap, and the coefficient above all on the assumption that electrons and holes have the same relaxation time. At 900 K they hold only for a perfect crystal, since a real one's defects can outnumber so few carriers. At 900 K the coefficient can be tens of μV/K off, since the sums count no state over 18 kT from the Fermi level. At 300 and 600 K the gap is too wide for the sums to give them.", "A null Seebeck coefficient at one doping is where the Fermi level would lie over 0.5 eV beyond the gap, which wasn't calculated.", "The remaining notes are on the crystal's structure and ground state.", "At its size, the gap in r²SCAN is typically 20 to 40% too narrow, by our tests, and can be under half the real one."]}, "run_times": {"this_property": ["r²SCAN+SOC single point with band energies, 6 runs (14 atoms, 3×3×3 k-mesh): from 12 s (bands at 4 k-points) to 46 s (bands at 77 k-points) on 16 vCPUs (Intel Xeon), summing to 2.5 min.", "Gaussian-process model of a hybrid's correction to the bands, 3 runs: 1 to 3 s each on 4 vCPUs (Intel Xeon), summing to 6 s.", "HSE06+SOC single point with band energies, 2 runs (14 atoms, 16 k-points, light settings): 7.6 min (bands at 12 k-points) and 13 min (bands at 18 k-points) on 16 vCPUs (Intel Xeon).", "BoltzTraP2, band interpolation and Boltzmann transport (14 atoms, 28 bands, 118 irreducible k-points): 12 s on 4 vCPUs (Intel Xeon).", "BoltzTraP2, band interpolation and search for valleys (14 atoms, 28 bands, 118 irreducible k-points): 10 s on 4 vCPUs (Intel Xeon).", "Together these used 6.2 vCPU-hours."]}}